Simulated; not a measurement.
{"formula": "CaYCuSe3", "space_group": "P2_1/m", "property": "effective masses", "method": {"name": "r²SCAN without spin–orbit coupling or phonons, as the bare bands' conductivity masses, averaged over each edge's carriers at 300 K", "program": "The DFT code and BoltzTraP2 26.3.1"}, "notes": ["A carrier's mass is the harmonic mean over directions.", "The distance to the next band is the least at one k-point, among the states within 0.1 eV of the edge.", "Values are capped at 50 mₑ. A heavier mass is only rough, and the interpolation's noise can make it far too light.", "Coordinates of k are in the reciprocal axes of the conventional cell.", "The remaining notes are on the crystal's structure and ground state.", "r²SCAN puts Cu's and Ag's filled d levels too high, so such a compound's gap is typically 0.6 to 1.1 eV too narrow, and can close."], "caution": "Some of these results are doubtful; see the notes after them.", "structure": {"cell": {"a": 8.256, "b": 3.987, "c": 8.957, "beta": 102.48}, "sites": [["Ca", "2e", 0.1859, 0.25, 0.2442], ["Y", "2e", 0.6741, 0.25, 0.1715], ["Cu", "2e", 0.0792, 0.25, 0.5801], ["Se", "2e", 0.0904, 0.25, 0.8587], ["Se", "2e", 0.5759, 0.25, 0.8383], ["Se", "2e", 0.7695, 0.25, 0.4923]], "relaxed_in": "r²SCAN", "starting_structure": "a calculated one from the Alexandria database"}, "values": {"electron_mass_mₑ": 0.5, "electron_masses_by_direction_mₑ": {"along b": 0.3, "along a": 0.38, "normal to the ab plane": "over 50"}, "electron_density_of_states_mass_mₑ": 1.2, "effective_density_of_conduction_states_at_300_K_per_cm3": 3.2e+19, "conduction_bottom_at": "zone-boundary point k = (0, 0, 0.5)", "distance_to_the_next_conduction_band_eV": 0.5, "hole_mass_mₑ": 1.1, "hole_masses_by_direction_mₑ": {"along b": 0.38, "at 19° from the normal to the bc plane": 12, "at 19° from c": 37}, "hole_density_of_states_mass_mₑ": 3.6, "effective_density_of_valence_states_at_300_K_per_cm3": 1.7e+20, "valence_top_at": "Γ", "distance_to_the_next_valence_band_eV": 0.26}, "ground_state": {"method": "r²SCAN", "program": "dft", "energy_above_hull_meV_per_atom": 6, "magnetic_order": "none"}, "notes_on_the_results": {"notes": ["Electrons, whose edge lies at the zone-boundary point k = (0, 0, 0.5): 0.30 mₑ along b, 0.38 along a and 79 normal to the ab plane, with a harmonic mean of 0.50. Their density-of-states mass, with all bands and valleys, is 1.18 mₑ. At the edge's own wavevector, the next band lies 0.55 eV higher. Among the states within 0.1 eV of the edge, that vertical distance falls to about 0.50 eV.", "HSE06 puts the conduction bottom at Γ, so the electrons' masses may differ from these.", "The gap of these bands, 0.82 eV, is well under HSE06's with spin–orbit coupling, 1.43, so a light band's mass is probably too light.", "The remaining notes are on the crystal's structure and ground state.", "The crystal lies 6 meV per atom above another structure of this formula, one from OQMD in space group Pnma."], "on_the_method": {"known_error": "These bands' gap is far from HSE06's, which our tests don't cover, and a light band's mass can then be off by a factor of two or more."}}, "run_times": {"this_property": ["r²SCAN single point with band energies, 6 runs (12 atoms, 80 k-points): from 13 s (bands at 56 k-points) to 26 s (bands at 320 k-points) on 16 vCPUs (AMD EPYC), summing to 2.0 min.", "BoltzTraP2, band interpolation and Boltzmann transport (12 atoms, 3 bands, 677 irreducible k-points): 24 s on 4 vCPUs (AMD EPYC).", "Together these used 34 vCPU-minutes."]}}